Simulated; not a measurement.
{"formula": "VFeAl12", "space_group": "Amm2", "property": "plasma frequency and Fermi velocity", "method": {"name": "r²SCAN", "program": "The DFT code and BoltzTraP2 26.3.1", "known_error": "In our tests on 28 metals, its plasma frequencies missed the measured ones by 13% in the median and were mostly too high, most of all in the magnets Fe and FeSn, at 1.7 and 2.6 times the measured."}, "notes": ["BoltzTraP2 interpolated the bands from 4125 irreducible k-points. The sums over the Fermi surface are at 300 K, without spin–orbit coupling. The plasma frequency is Drude's, unscreened. All electrons are taken to have one mean free path λ, which isn't calculated. Correlations that make electrons heavier are left out.", "These are the figures of the magnetic order that is given, and can change much with that order.", "The remaining notes are on the crystal's structure and ground state.", "r²SCAN puts the magnetic metals Cr, Fe and Co too low in energy beside many of their compounds, so one that has been made can seem unstable, most of all where that element is among its competing phases."], "caution": "The crystal's structure or ground state is in some doubt; see the notes after the results.", "values": {"plasma_frequency_eV": 2.53, "rms_fermi_velocity_1e5_m_per_s": 3.62, "resistivity_times_mean_free_path_1e-16_ohm_m2": 31.5, "lowest_plasma_frequency_eV": 2.28, "highest_plasma_frequency_eV": 2.77, "resistivity_times_mean_free_path_along_best_axis_1e-16_ohm_m2": 27.1, "resistivity_times_mean_free_path_along_worst_axis_1e-16_ohm_m2": 38.6}, "structure": {"cell": {"a": 8.859, "b": 7.549, "c": 6.461}, "sites": [["V", "2a", 0, 0, 0], ["Fe", "2b", 0.5, 0, 0.0814], ["Al", "4c", 0.1517, 0, 0.6736], ["Al", "4c", 0.3512, 0, 0.3917], ["Al", "4d", 0, 0.1877, 0.3246], ["Al", "4e", 0.5, 0.1821, 0.7496], ["Al", "8f", 0.2566, 0.1731, 0.033]], "relaxed_in": "r²SCAN", "starting_structure": "a guess, made by putting other elements into another crystal's structure, and relaxing or resizing it with learned potentials"}, "ground_state": {"method": "r²SCAN", "program": "dft", "energy_above_hull_meV_per_atom": 67, "magnetic_order": "antiferromagnetic"}, "notes_on_the_results": {"notes": ["The plasma frequency is 2.77 eV along c, 2.53 along a and 2.28 along b, with a root mean square of 2.53. On their own k-mesh, these sums have 0.29 states per eV and atom at the Fermi level.", "The resistivity times λ is 27.1 × 10⁻¹⁶ Ω m² along c, 30.8 along a and 38.6 along b, with a harmonic mean of 31.5.", "The remaining notes are on the crystal's structure and ground state.", "DFT often gives a metal weak moments that the real one lacks, so this one's may not be real."]}, "run_times": {"this_property": ["r²SCAN single point with band energies, 21 runs (28 atoms, 240 k-points, spin-polarised): from 53 s (bands at 42 k-points) to 3.0 min (bands at 515 k-points) on 16 vCPUs (AMD EPYC), summing to 45 min.", "BoltzTraP2, band interpolation and Boltzmann transport, 5 runs (28 atoms): from 3 s (20 bands, 42 irreducible k-points) to 25 s (20 bands, 1,512 irreducible k-points) on 4 vCPUs (AMD EPYC), summing to 42 s.", "BoltzTraP2, band interpolation and Boltzmann transport (28 atoms, 20 bands, 4,125 irreducible k-points): 1.7 min on 32 vCPUs (AMD EPYC).", "Together these used 13 vCPU-hours."]}}